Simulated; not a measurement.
{"title": "NH₃(g) + Cl* → NH₂* + HCl(g), at a surface Al atom on AlN(10-10)", "sort": "exchange with a surface group", "process": "epitaxy on AlN from the vapour, or its doping, pretreatment or contamination", "equation": "NH₃(g) + Cl* → NH₂* + HCl(g)", "surface": "AlN(10-10): the unreconstructed m-plane. It is clean but for the reacting site. The site is two bonded surface atoms (Al and N), of which the first bears Cl and the second H. The step takes place at the first of those two atoms. In the equation, * marks a group on the surface.", "molecules": ["ammonia"], "series": [{"series": "exchange with a surface group, as the reaction changes (crystal: AlN; face: (10-10); cover of the other sites: none; other atom's group: H; at a surface Al atom)", "what_changes": "the reaction", "here": "NH₃(g) + Cl* → NH₂* + HCl(g)"}, {"series": "exchange with a surface group, as the crystal changes (reaction: NH₃(g) + Cl* → NH₂* + HCl(g); face: (10-10); cover of the other sites: none; other atom's group: H)", "what_changes": "the crystal", "here": "AlN, at a surface Al atom"}, {"series": "exchange with a surface group, as the face changes (reaction: NH₃(g) + Cl* → NH₂* + HCl(g); crystal: AlN; cover of the other sites: none; other atom's group: H; at a surface Al atom)", "what_changes": "the face", "here": "(10-10)"}], "method": {"slab": "The slab has 6 atomic layers, and was built at the bulk's r²SCAN+rVV10 lattice constants. Its lowest two layers are held, as is the underside's ending of H. The top's reconstruction and cover were chosen, and weren't tested against others. For this record DFT relaxed all but the 48 held atoms of the slab's 114 (Al₄₈N₄₈H₁₇Cl), in a periodic cell of 12.42 by 9.95 Å at 90° (1.23 nm²) that is 25 Å high. Any DFT that went into making the slab beforehand, as for its lattice constants, was done in our DFT code, another plane-wave PAW code.", "dft": "Plane-wave PAW DFT in VASP 6.6.1, with a cutoff of 500 eV, a 2×2 mesh of k-points shifted from Γ by 0.5 and 0.5 of a step, Gaussian smearing of 0.02 eV and a dipole correction. Each gas is one molecule in a box, at the same cutoff. The PAW datasets are VASP's Al, Cl_h, H_GW and N_GW_new, whose projectors are applied in real space on slabs. Structures were converged on r²SCAN+rVV10's own forces, to 0.03 eV/Å unless a doubt says otherwise, by our optimiser, in which a learned potential only chooses the next point. Each energy is then a single point from a fresh start, with its total moment held at a whole number. Where a closed shell on a slab had orbitals that polarise easily, or a narrow gap, a start with opposed moments was tried too, and a triplet if that won, if the gap was narrow or, in r²SCAN+rVV10, if one atom had filled and empty levels close together. A molecule with a small gap was tried at other total moments. Other methods began from r²SCAN+rVV10's moments, and on a slab kept an open shell's total. The lowest state is given, and that search can miss a lower one. The values in HSE06-D3(BJ), rev-vdW-DF2 and RPBE are such single points on r²SCAN+rVV10's structures, and not those methods' own minima or saddles. RPBE has no dispersion term, so can put a state that dispersion binds, as it does a large adsorbed molecule, far too high. The values on a finer k-mesh are single points on the same structures. Short launches in RPBE start each run, seed its spins, and print the charges of r²SCAN+rVV10's orbitals, which they then hold still. Their energies and forces, of which VASP can warn, aren't used.", "search": "Paths were searched with the potential PET-MAD (PET-MAD-S 1.6, learned from r²SCAN without spin), with D3(BJ) added. From 1 choice of reacting atoms it relaxed 104 poses with the bonds half made, tried to climb from 12 of them to saddles, and drove the bonds from 26 other starts, and found 5 paths, repeats included. 2 of the lowest paths were then tried in DFT. The record gives one that runs downhill from the gas if there is one, and otherwise the lowest, preferring those without side reactions. Each saddle has a negative curvature in DFT, and was followed down on both sides. A lower path, or another reaction altogether, may exist. Any barrier between the gas and the path's start wasn't searched for in DFT.", "zero_point_terms": "They are harmonic, from the vibrations of 10 atoms at and around the reacting bonds, with all the others held. Each is for r²SCAN+rVV10's own states, and needn't suit a method whose value is between others. DFT's are from central differences of 0.03 Å, which soften the turning of an X–H, so that a free H₂'s or HF's reads up to about 200i cm⁻¹. "}, "known_errors": ["This sort of step hasn't been checked against measurements. Where 17 of our saddles' energies from the gas were set against experiments, mostly for small molecules on silicon and metals, r²SCAN+rVV10 was off by 0.38 eV on average (70% of their mean size), and too low in 16. On the same structures the error was 0.30 eV (55%) in rev-vdW-DF2, 0.28 eV (51%) in RPBE. These checks, and any counts of repeated searches, are from calculations in our DFT code, another code. On our DFT code's structures for 81 cases, VASP's barriers and energies differed from that code's by a mean 0.016 eV in r²SCAN+rVV10 (1.4% of their mean size), by 0.009 eV or less in HSE06-D3(BJ) and RPBE (under 1%), and by 0.031 eV in rev-vdW-DF2 (3%). In the 38 quickest of 64 cases that were repeated whole, r²SCAN+rVV10's values differed by a median 0.013 eV (1%). But three of those searches ended with another path or site, and had values up to fourfold, or 1.5 eV, apart.", "In 94 random steps of this kind, a second search with two to four times the tries found a path more than 0.1 eV lower, or one with no barrier, in 6, where barriers averaged 1.0 eV. Six slower ones hadn't ended, and neither search can find a mechanism that wasn't among its routes.", "In our DFT code, a finer k-mesh moved barriers and reaction energies by under 0.01 eV on average (under 1%), and by 0.17 eV at most.", "Energies are electronic ones, extrapolated to no smearing, with no zero-point, thermal or entropy terms and no spin–orbit coupling. They hold for this slab and coverage, and the slab's size wasn't varied for this case."], "doubts": ["Some of these results are doubtful; see the notes after them."], "reacting_bonds": {"site_and_mechanism": "the molecule's H atom bonds to the surface group's Cl atom, and the rest of the molecule stays on the surface", "bonds_to_form": ["H116–Cl114"], "bonds_to_break": ["N115–H116"], "pairs_that_the_search_drew_together": ["N115–Al2"], "bonds_free_to_break_or_stay": ["Al2–Cl114"]}, "outcome": "One saddle was found on the path. The path's largest rise is from the adsorbed complex to the products apart.", "values": [{"quantity": "barrier", "definition": "The energy of the saddle less that of the adsorbed complex. The path itself starts 0.46 eV above the latter, and no barrier between those two was calculated.", "eV": {"r²SCAN+rVV10": 3.04, "HSE06-D3(BJ)": 3.1, "rev-vdW-DF2": 2.85, "RPBE": 2.8, "r²SCAN+rVV10 on a finer k-mesh": 3.04}, "agreement": "The slab's 3 methods with dispersion span 0.25 eV, or 8% of r²SCAN+rVV10's value.", "zero_point_term_to_add_eV": {"r²SCAN+rVV10": -0.17}}, {"quantity": "saddle's energy from the gas", "definition": "The energy of the saddle less that of the reactants apart. It's negative where the saddle lies below the gas's level.", "eV": {"r²SCAN+rVV10": 0.84, "HSE06-D3(BJ)": 0.91, "rev-vdW-DF2": 0.78, "RPBE": 1.26, "r²SCAN+rVV10 on a finer k-mesh": 0.84}, "agreement": "The slab's 3 methods with dispersion agree on the sign, and span 0.13 eV, or 15% of r²SCAN+rVV10's value. RPBE, without dispersion, has the same sign as r²SCAN+rVV10.", "zero_point_term_to_add_eV": {"r²SCAN+rVV10": -0.04}}, {"quantity": "reverse barrier", "definition": "The energy of the saddle less that of the path's end.", "eV": {"r²SCAN+rVV10": 0.26, "HSE06-D3(BJ)": 0.28, "rev-vdW-DF2": 0.23, "RPBE": 0.24, "r²SCAN+rVV10 on a finer k-mesh": 0.26}, "agreement": "The slab's 3 methods with dispersion span 0.05 eV, or 19% of r²SCAN+rVV10's value.", "zero_point_term_to_add_eV": {"r²SCAN+rVV10": 0.01}}, {"quantity": "largest rise", "definition": "Each method's own largest rise from one state to a later one, between the reactants and the products, among the states that it calculated. In r²SCAN+rVV10 it's from the adsorbed complex to the products apart.", "eV": {"r²SCAN+rVV10": 3.61, "HSE06-D3(BJ)": 3.66, "rev-vdW-DF2": 3.37, "RPBE": 2.89, "r²SCAN+rVV10 on a finer k-mesh": 3.61}, "agreement": "The slab's 3 methods with dispersion span 0.29 eV, or 8% of r²SCAN+rVV10's value.", "zero_point_term_to_add_eV": {"r²SCAN+rVV10": -0.24}}, {"quantity": "adsorption energy", "definition": "The energy of the adsorbed complex less that of the reactants apart. It's negative where the gas binds, before it reacts. Only places near the reacting sites were searched.", "eV": {"r²SCAN+rVV10": -2.2, "HSE06-D3(BJ)": -2.2, "rev-vdW-DF2": -2.07, "RPBE": -1.54, "r²SCAN+rVV10 on a finer k-mesh": -2.21}, "agreement": "The slab's 3 methods with dispersion agree on the sign, and span 0.13 eV, or 6% of r²SCAN+rVV10's value. RPBE, without dispersion, has the same sign as r²SCAN+rVV10.", "zero_point_term_to_add_eV": {"r²SCAN+rVV10": 0.13}}, {"quantity": "reaction energy", "definition": "The energy of the products apart less that of the reactants apart. It's negative where the step releases energy. The surface after was relaxed from this path's end, and may not be in its lowest form.", "eV": {"r²SCAN+rVV10": 1.41, "HSE06-D3(BJ)": 1.46, "rev-vdW-DF2": 1.3, "RPBE": 1.35, "r²SCAN+rVV10 on a finer k-mesh": 1.41}, "agreement": "The slab's 3 methods with dispersion agree on the sign, and span 0.16 eV, or 11% of r²SCAN+rVV10's value. RPBE, without dispersion, has the same sign as r²SCAN+rVV10.", "zero_point_term_to_add_eV": {"r²SCAN+rVV10": -0.11}}, {"quantity": "reaction energy to the lowest product found", "definition": "The same equation's energy, to the lowest product of a separate search over sites and conformers, which a learned potential proposed and DFT relaxed. No path to that product was calculated. This case's series take this value. In it Al2 is bonded to N23, N6, N22 and N115; N115 is bonded to H117, H118, Al2 and Al3.", "eV": {"r²SCAN+rVV10": 0.74, "HSE06-D3(BJ)": 0.83, "rev-vdW-DF2": 0.63, "RPBE": 0.71, "r²SCAN+rVV10 on a finer k-mesh": 0.74}, "agreement": "The slab's 3 methods with dispersion agree on the sign, and span 0.20 eV, or 27% of r²SCAN+rVV10's value. RPBE, without dispersion, has the same sign as r²SCAN+rVV10."}, {"quantity": "reaction energy before anything leaves", "definition": "The energy of the path's end less that of the reactants apart.", "eV": {"r²SCAN+rVV10": 0.58, "HSE06-D3(BJ)": 0.63, "rev-vdW-DF2": 0.55, "RPBE": 1.02, "r²SCAN+rVV10 on a finer k-mesh": 0.58}, "agreement": "The slab's 3 methods with dispersion agree on the sign, and span 0.08 eV, or 14% of r²SCAN+rVV10's value. RPBE, without dispersion, has the same sign as r²SCAN+rVV10.", "zero_point_term_to_add_eV": {"r²SCAN+rVV10": -0.05}}, {"quantity": "desorption energy of what leaves", "definition": "The energy of the products apart less that of the path's end. It includes the surface's relaxation afterwards, and no barrier to it was searched for.", "eV": {"r²SCAN+rVV10": 0.83, "HSE06-D3(BJ)": 0.84, "rev-vdW-DF2": 0.76, "RPBE": 0.33, "r²SCAN+rVV10 on a finer k-mesh": 0.83}, "agreement": "The slab's 3 methods with dispersion agree on the sign, and span 0.08 eV, or 10% of r²SCAN+rVV10's value. RPBE, without dispersion, has the same sign as r²SCAN+rVV10.", "zero_point_term_to_add_eV": {"r²SCAN+rVV10": -0.07}}], "rate_constants": {"about": "log₁₀ of rates in s⁻¹ over one saddle at one site, by harmonic transition-state theory. Each takes its method's energies, and r²SCAN+rVV10's quantum vibrations of the atoms that the zero-point terms cover, with those under 50 cm⁻¹ raised to that. The spread is that of the methods with dispersion. It isn't the whole error, since tunnelling, other paths, anharmonic motion and the other atoms' entropy are left out. None is given where a barrier is too low for the theory, or from a molecule that the method binds by under 3kT. They haven't been checked against measurements, and aren't rates of growth or etching.", "tables": [{"of": "From the gas over the saddle. It's for a free site and an ideal gas at 1 Torr, and holds while adsorbed molecules mostly desorb again. None is given where they would mostly fill the site. The products lie above this saddle, so the whole step can be far slower.", "rates": [{"celsius": 1100, "log10_per_second": {"r²SCAN+rVV10": -0.5, "HSE06-D3(BJ)": -0.7, "rev-vdW-DF2": -0.3, "RPBE": -2.0}, "spread_in_decades": 0.4}, {"celsius": 1350, "log10_per_second": {"r²SCAN+rVV10": 0.1, "HSE06-D3(BJ)": -0.1, "rev-vdW-DF2": 0.3, "RPBE": -1.2}, "spread_in_decades": 0.4}, {"celsius": 1600, "log10_per_second": {"r²SCAN+rVV10": 0.5, "HSE06-D3(BJ)": 0.3, "rev-vdW-DF2": 0.7, "RPBE": -0.6}, "spread_in_decades": 0.4}]}, {"of": "From the adsorbed complex over the saddle. The molecule can desorb instead, so this doesn't rank gases by how readily they react. The products lie above this saddle, so the whole step can be far slower.", "rates": [{"celsius": 1100, "log10_per_second": {"r²SCAN+rVV10": 2.8, "HSE06-D3(BJ)": 2.6, "rev-vdW-DF2": 3.5, "RPBE": 3.7}, "spread_in_decades": 0.9}, {"celsius": 1350, "log10_per_second": {"r²SCAN+rVV10": 4.5, "HSE06-D3(BJ)": 4.3, "rev-vdW-DF2": 5.1, "RPBE": 5.2}, "spread_in_decades": 0.8}, {"celsius": 1600, "log10_per_second": {"r²SCAN+rVV10": 5.7, "HSE06-D3(BJ)": 5.5, "rev-vdW-DF2": 6.2, "RPBE": 6.3}, "spread_in_decades": 0.7}]}, {"of": "Backwards from the path's end over the saddle. The molecule can desorb instead, so this doesn't rank gases by how readily they react.", "rates": [{"celsius": 1100, "log10_per_second": {"r²SCAN+rVV10": 10.6, "HSE06-D3(BJ)": 10.5, "rev-vdW-DF2": 10.7, "RPBE": null}, "spread_in_decades": 0.2}, {"celsius": 1350, "log10_per_second": {"r²SCAN+rVV10": 10.8, "HSE06-D3(BJ)": 10.7, "rev-vdW-DF2": 10.8, "RPBE": null}, "spread_in_decades": 0.1}, {"celsius": 1600, "log10_per_second": {"r²SCAN+rVV10": 10.9, "HSE06-D3(BJ)": 10.8, "rev-vdW-DF2": 10.9, "RPBE": null}, "spread_in_decades": 0.1}]}]}, "notes": ["HSE06-D3(BJ)'s exact exchange is on VASP's coarser grid (PRECFOCK = Fast). "], "states": {"about": "All of these are r²SCAN+rVV10's, unless a key names another method. An atom's number is its place in the cell, and a bonded neighbour is any atom within about 1.3 times the sum of the covalent radii, which at a saddle can be a mere contact. Energies count from the surface before the step, with any arriving gas far away. An imaginary wavenumber is from DFT's curvature along a direction that the optimiser's model gave, so its size is roughly a lower limit. Stiff vibrations are the harmonic ones above 1300 cm⁻¹, of the atoms around the reacting bonds alone. A slab's gap and edges are those of the whole thin slab at its k-points, surface states and underside included, so they aren't the material's own. Those points omit Γ, so they can overstate even the slab's gap, and serve only to compare states. Where a molecule has no bound empty level, its LUMO is a state of its box. The dipole is the whole cell's, and is positive where its positive end is on top. Bader's charges are from VASP's smooth valence density, in basins that critic2 found, and in tests lay up to 0.23 e from those of our DFT code (about 6% of Si's, and 10% of H's). ", "in_order": [{"state": "the surface before the step", "is": "a minimum", "lengths_Å": {"Al2–Cl114": 2.14}, "stiff_vibrations_per_cm": [3416], "bonded_neighbours_Å": {"Al2": "N22 1.88, N23 1.88, N6 1.91, Cl114 2.14", "Cl114": "Al2 2.14"}, "bader_charges_e": {"Al2": 2.41, "Cl114": -0.83}, "gap_eV": {"r²SCAN+rVV10": 3.32, "HSE06-D3(BJ)": 4.08}, "band_edges_from_the_vacuum_eV": {"r²SCAN+rVV10": {"highest_filled": -6.09, "lowest_empty": -2.77}, "HSE06-D3(BJ)": {"highest_filled": -6.6, "lowest_empty": -2.52}}, "dipole_e_Å": 0.68}, {"state": "the arriving gas", "is": "a molecule of NH₃", "lengths_Å": {"N115–H116": 1.01}, "stiff_vibrations_per_cm": [1666, 1666, 3452, 3574, 3576], "bonded_neighbours_Å": {"N115": "H117 1.01, H118 1.01, H116 1.01", "H116": "N115 1.01"}, "bader_charges_e": {"N115": -1.25, "H116": 0.42}, "homo_lumo_gap_eV": {"r²SCAN+rVV10": 6.2, "HSE06-D3(BJ)": 6.75}}, {"state": "the adsorbed complex", "is": "a minimum off the path, the lowest that was found with the gas whole, which may lie at another site", "energy_eV": -2.2, "lengths_Å": {"N115–H116": 1.04, "N115–Al3": 1.97, "H116–Al3": 2.42}, "stiff_vibrations_per_cm": [1602, 1658, 3034, 3355, 3423, 3519], "bonded_neighbours_Å": {"Al3": "N7 1.80, N23 1.89, N24 1.89, N115 1.97", "N115": "H118 1.02, H117 1.02, H116 1.04, Al3 1.97", "H116": "N115 1.04"}, "bader_charges_e": {"Al3": 2.4, "N115": -1.49, "H116": 0.52, "sum over the atoms from the gas": -0.02}, "gap_eV": {"r²SCAN+rVV10": 3.24, "HSE06-D3(BJ)": 3.99}, "dipole_e_Å": 1.1, "other_bonds_since_the_reactants": "Al3–N115 formed"}, {"state": "the path's start", "is": "a minimum", "energy_eV": -1.74, "lengths_Å": {"H116–Cl114": 4.21, "N115–H116": 1.02, "N115–Al2": 5.17, "Al2–Cl114": 2.16}, "other_bonds_since_the_reactants": "Al10–N115 formed"}, {"state": "the saddle", "is": "a saddle", "energy_eV": 0.84, "lengths_Å": {"H116–Cl114": 1.38, "N115–H116": 1.99, "N115–Al2": 4.3, "Al2–Cl114": 2.64}, "angles_deg": {"N115–H116–Cl114": 173, "Al2–Cl114–H116": 95}, "stiff_vibrations_per_cm": [1560, 1697, 3238, 3415, 3486], "bonded_neighbours_Å": {"Al2": "N6 1.83, N22 1.84, N23 1.84, Cl114 2.64", "Cl114": "H116 1.38, Al2 2.64", "N115": "H117 1.02, H118 1.02, Al10 1.96", "H116": "Cl114 1.38"}, "bader_charges_e": {"Al2": 2.38, "Cl114": -0.49, "N115": -1.53, "H116": 0.39}, "gap_eV": {"r²SCAN+rVV10": 3.02, "HSE06-D3(BJ)": 3.75}, "dipole_e_Å": 1.19, "other_bonds_since_the_reactants": "Al10–N115 formed"}, {"state": "the path's end", "is": "a minimum", "energy_eV": 0.58, "lengths_Å": {"H116–Cl114": 1.3, "N115–H116": 4.08, "N115–Al2": 4.62, "Al2–Cl114": 2.41}, "stiff_vibrations_per_cm": [1564, 2705, 3128, 3460, 3533], "bonded_neighbours_Å": {"Al2": "N23 1.83, N22 1.83, N6 1.84, Cl114 2.41", "Cl114": "H116 1.30, Al2 2.41", "N115": "H117 1.02, H118 1.02, Al10 1.86", "H116": "Cl114 1.30"}, "bader_charges_e": {"Al2": 2.4, "Cl114": -0.34, "N115": -1.6, "H116": 0.3}, "gap_eV": {"r²SCAN+rVV10": 3.02, "HSE06-D3(BJ)": 3.76}, "dipole_e_Å": 1.38, "other_bonds_since_the_reactants": "Al10–N115 formed"}, {"state": "the surface after the step", "is": "a minimum", "lengths_Å": {"N115–Al2": 4.64}, "stiff_vibrations_per_cm": [1569, 3110, 3464, 3534], "bonded_neighbours_Å": {"Al2": "N23 1.81, N22 1.81, N6 1.83", "N115": "H117 1.02, H118 1.02, Al10 1.85"}, "bader_charges_e": {"Al2": 2.35, "N115": -1.6}, "gap_eV": {"r²SCAN+rVV10": 2.73, "HSE06-D3(BJ)": 3.49}, "band_edges_from_the_vacuum_eV": {"r²SCAN+rVV10": {"highest_filled": -5.18, "lowest_empty": -2.45}, "HSE06-D3(BJ)": {"highest_filled": -5.68, "lowest_empty": -2.19}}, "dipole_e_Å": 1.04, "other_bonds_since_the_reactants": "Al10–N115 formed"}, {"state": "the leaving gas", "is": "a molecule of HCl", "lengths_Å": {"H116–Cl114": 1.28}, "stiff_vibrations_per_cm": [2976], "bonded_neighbours_Å": {"Cl114": "H116 1.28", "H116": "Cl114 1.28"}, "bader_charges_e": {"Cl114": -0.29, "H116": 0.29}, "homo_lumo_gap_eV": {"r²SCAN+rVV10": 7.8, "HSE06-D3(BJ)": 8.31}}]}, "structures": {"about": "Positions in Å of the reacting groups and the atoms that hold them, with the vacuum along +z. The slab is periodic in its plane, so two bonded atoms may be printed a cell apart. The minima and saddles are r²SCAN+rVV10's.", "the path's start": "Al2 4.66 2.41 13.78; N6 4.66 4.32 13.69; Al10 4.66 7.56 13.66; N22 3.11 1.87 12.87; N23 6.20 1.87 12.87; Cl114 4.66 2.10 15.92; N115 4.65 7.23 15.64; H116 4.63 6.30 16.07; H117 3.85 7.76 16.00; H118 5.46 7.73 16.00", "the saddle": "Al2 4.66 2.54 13.65; N6 4.66 4.36 13.54; Al10 4.66 7.46 13.84; N22 3.12 1.85 12.91; N23 6.19 1.85 12.91; Cl114 4.65 3.13 16.22; N115 4.66 6.42 15.50; H116 4.66 4.50 16.02; H117 3.86 6.67 16.09; H118 5.46 6.67 16.08", "the path's end": "Al2 4.66 2.44 13.61; N6 4.66 4.28 13.73; Al10 4.66 7.54 13.85; N22 3.10 1.85 12.85; N23 6.21 1.85 12.85; Cl114 4.65 1.57 15.85; N115 4.66 6.66 15.49; H116 4.65 2.70 16.49; H117 3.87 6.83 16.10; H118 5.48 6.80 16.08"}, "notes_on_the_results": {"doubts": ["The path's start lies 0.46 eV above the adsorbed complex. No path up to it was converged, so a higher saddle may lie there. Or a much easier way may start from that complex.", "In the adsorbed complex, from which the barrier counts, the gas is bonded to Al3 and not to the reacting site. By the saddle that hold has given way to Al10–N115, and the value includes that change.", "This path's product lies 0.7 eV above the lowest that was found in r²SCAN+rVV10, so the rise to it is this path's alone, and the step's may be far lower."]}, "run_times": ["relaxations with the learned potential PET-MAD and D3(BJ) (114 atoms): 30 s on 8 vCPUs (AMD EPYC).", "search for the step's paths with the learned potential PET-MAD and D3(BJ), 2 runs (118 atoms): 901 to 5,646 s each on 16 vCPUs (AMD EPYC).", "r²SCAN+rVV10 relaxation in VASP, with the learned potential PET-MAD choosing the steps, 6 runs (114 to 118 atoms): 349 to 607 s each on 32 vCPUs (AMD EPYC, Intel Xeon).", "r²SCAN+rVV10 single point in VASP, after a rough start in RPBE, 15 runs (114 to 118 atoms): 270 to 843 s each on 32 vCPUs (AMD EPYC, Intel Xeon).", "r²SCAN+rVV10 relaxation of a molecule in VASP, with the learned potential PET-MAD choosing the steps, 2 runs (2 to 4 atoms): 89 to 162 s each on 8 vCPUs (AMD EPYC).", "r²SCAN+rVV10 single point of a molecule in VASP, after a rough start in RPBE, 4 runs (2 to 4 atoms): 35 to 117 s each on 8 vCPUs (AMD EPYC, Intel Xeon).", "r²SCAN+rVV10 search for saddles and their ends in VASP, with the learned potential PET-MAD choosing the steps (118 atoms): 6,216 s on 32 vCPUs (Intel Xeon).", "rev-vdW-DF2 single point of a molecule in VASP, after a rough start in RPBE, 2 runs (2 to 4 atoms): 37 to 45 s each on 8 vCPUs (AMD EPYC, Intel Xeon).", "RPBE single point of a molecule in VASP, after a rough start in RPBE, 2 runs (2 to 4 atoms): 17 to 24 s each on 8 vCPUs (AMD EPYC).", "HSE06-D3(BJ) single point of a molecule in VASP, after a rough start in RPBE, 2 runs (2 to 4 atoms): 23 to 25 s each on 8 vCPUs (AMD EPYC).", "rev-vdW-DF2 single point in VASP, after a rough start in RPBE, 6 runs (114 to 118 atoms): 249 to 474 s each on 16 vCPUs (AMD EPYC, Intel Xeon).", "RPBE single point in VASP, after a rough start in RPBE, 6 runs (114 to 118 atoms): 246 to 394 s each on 16 vCPUs (AMD EPYC, Intel Xeon).", "HSE06-D3(BJ) single point in VASP, after a rough start in RPBE, 6 runs (114 to 118 atoms): 1,209 to 2,278 s each on 32 vCPUs (AMD EPYC, Intel Xeon).", "r²SCAN+rVV10 force constants by finite differences in VASP, 5 runs (114 to 118 atoms): 4,103 to 10,018 s each on 32 vCPUs (AMD EPYC, Intel Xeon).", "r²SCAN+rVV10 force constants by finite differences in VASP, 2 runs (2 to 4 atoms): 323 to 715 s each on 8 vCPUs (AMD EPYC).", "search for the lowest product with the learned potential PET-MAD and D3(BJ), 2 runs (118 atoms): 231 to 336 s each on 16 vCPUs (AMD EPYC)."]}